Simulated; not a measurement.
{"formula": "Mn3FeNb8O24", "space_group": "P2", "property": "spontaneous polarisation and its reversal", "method": {"name": "r²SCAN+U (U = 1.7 eV on Mn and 2.5 eV on Fe), with a search for a non-polar structure from which the Berry phase could be followed, at 0 K", "program": "The DFT code, with our own scripts for that search", "known_error": "The error of these figures isn't known, since our tests against measurement counted no such run."}, "notes": ["References were sought only in the crystal's primitive cell. An antipolar order that needs a larger cell wasn't tried, and could lie far lower, even below the crystal.", "The remaining notes are on the crystal's structure and ground state.", "In our tests on oxides, the gap in r²SCAN with a U missed measured ones by 0.5 eV on average, and was about as often too wide as too narrow.", "r²SCAN+U can choose the wrong magnetic order, or give one to a crystal that really has none."], "caution": "Some of these results are doubtful; see the notes after them.", "values": {"spontaneous_polarisation_μC_per_cm2": null, "switching_barrier_upper_bound_meV_per_atom": null, "polar_well_depth_upper_bound_meV_per_atom": null, "ideal_switching_field_upper_bound_MV_per_cm": null}, "structure": {"cell": {"a": 5.072, "b": 5.781, "c": 14.413, "beta": 90.27}, "sites": [["Mn", "1a", 0, 0, 0], ["Mn", "1b", 0, 0.4931, 0.5], ["Mn", "1c", 0.5, 0.6436, 0], ["Fe", "1d", 0.5, 0.1491, 0.5], ["Nb", "2e", 0.0032, 0.0027, 0.6604], ["Nb", "2e", 0.0065, 0.5037, 0.8374], ["Nb", "2e", 0.4955, 0.6388, 0.3392], ["Nb", "2e", 0.4939, 0.1388, 0.163], ["O", "2e", 0.1535, 0.7052, 0.918], ["O", "2e", 0.1555, 0.2024, 0.5812], ["O", "2e", 0.1671, 0.1937, 0.2456], ["O", "2e", 0.1674, 0.6943, 0.2569], ["O", "2e", 0.1836, 0.7201, 0.5979], ["O", "2e", 0.1882, 0.2226, 0.9008], ["O", "2e", 0.3115, 0.421, 0.0992], ["O", "2e", 0.3183, 0.9212, 0.4036], ["O", "2e", 0.3324, 0.9481, 0.7437], ["O", "2e", 0.3335, 0.4492, 0.7548], ["O", "2e", 0.3462, 0.9382, 0.0821], ["O", "2e", 0.3508, 0.435, 0.4195]], "relaxed_in": "r²SCAN+U (U = 1.7 eV on Mn and 2.5 eV on Fe)", "starting_structure": "a calculated one from the Materials Project"}, "ground_state": {"method": "r²SCAN+U", "program": "dft", "energy_above_hull_meV_per_atom": 1, "magnetic_order": "ferrimagnetic", "kind_of_order_is_decided_in_this_method": false}, "notes_on_the_results": {"notes": ["Those differ slightly, which adds to the error of any difference between the runs, and can by itself fail a check.", "No polarisation or barrier is given. The reference is a non-polar structure halfway to the reversed crystal, but a point on the way to it couldn't be calculated. Each atom is taken straight to a nearby place of its kind in the reversed copy, so routes on which a group turns far, and most on which layers slide, aren't tried.", "Relaxed with its symmetry held, the reference has space group P222, and came out 85.6 meV per atom above the crystal.", "With its own axes and origin, it has a = 4.872 Å, b = 5.329 Å and c = 15.165 Å, with Mn at 1a (0, 0, 0), Mn at 1e (0.5, 0.5, 0), Mn at 1f (0.5, 0, 0.5), Fe at 1g (0, 0.5, 0.5), Nb at 2q (0, 0, 0.3406), Nb at 2r (0.5, 0, 0.1604), Nb at 2s (0, 0.5, 0.1607), Nb at 2t (0.5, 0.5, 0.3415), O at 4u (0.2392, 0.3186, 0.5925), O at 4u (0.2489, 0.138, 0.7495), O at 4u (0.2503, 0.184, 0.093), O at 4u (0.2497, 0.3157, 0.9068), O at 4u (0.2521, 0.3629, 0.2502) and O at 4u (0.2594, 0.1835, 0.4058).", "Another reference, in space group P2/m, lies 239 meV per atom above the crystal. It gives no polarisation, since a point on the way to it couldn't be calculated.", "The lowest reference did relax, but we give no depth for the polar well where a calculation on its route failed or is in doubt.", "With a U this crystal's electrons have several states, which weren't searched again in the reference. That could therefore lie lower, so its energy, the well's depth and the field aren't given as values. Where a reference slides back into the crystal, it is relaxed again from a symmetric filling of the orbitals, which can leave it tens of meV per atom too high.", "The remaining notes are on the crystal's structure and ground state.", "The magnetic order is undecided, since the lowest states are too close to rank with confidence.", "The gap depends on the order: in r²SCAN+U and on the same k-points, another state, with opposed spins and no net moment, has a gap that is 0.05 eV wider."]}, "run_times": {"this_property": ["r²SCAN+U relaxation, 6 runs (36 atoms, spin-polarised): from 31 s (40 k-points, 2 steps) to 2.4 min (24 k-points, 16 steps) on 16 vCPUs (AMD EPYC), summing to 8.0 min.", "r²SCAN+U single point, 2 runs (36 atoms, spin-polarised): 41 s (80 k-points) and 3.0 min (100 k-points) on 16 vCPUs (AMD EPYC).", "r²SCAN+U single point, 2 runs (36 atoms, 100 k-points, spin-polarised): 66 s to 1.7 min each on 16 vCPUs (AMD EPYC).", "r²SCAN+U relaxation, 2 runs (36 atoms, 100 k-points, spin-polarised): 11 min (8 steps) and 12 min (9 steps) on 16 vCPUs (AMD EPYC).", "r²SCAN+U single point with band energies, 5 runs (36 atoms, spin-polarised): from 53 s (80 k-points, bands at 38 k-points) to 3.2 min (100 k-points, bands at 9 k-points) on 16 vCPUs (AMD EPYC), summing to 12 min.", "r²SCAN+U single point with Berry-phase polarisation (36 atoms, 50 k-points, spin-polarised): 4.5 min on 16 vCPUs (AMD EPYC).", "r²SCAN+U single point with Berry-phase polarisation, with its SCF unconverged, 4 runs (36 atoms, 50 k-points, spin-polarised): 5.3 to 12 min each on 16 vCPUs (AMD EPYC), summing to 30 min.", "r²SCAN+U single point with Berry-phase polarisation, 4 runs (36 atoms, 50 k-points, spin-polarised): 25 to 50 s each on 16 vCPUs (AMD EPYC), summing to 2.5 min.", "Together these used 23 vCPU-hours."]}}